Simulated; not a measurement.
{"formula": "Y2MgMnO6", "space_group": "P2_1/c", "property": "magnetic ground state among collinear orders", "method": {"name": "r²SCAN+U (U = 1.7 eV on Mn)", "program": "dft", "known_error": "On oxides and halides with a U in our tests, it told rightly whether a magnet has a net moment or is an antiferromagnet in 158 of 184, missed measured ordered moments by 0.3 μB on average, and gave an order to 10 of 11 that really have none. Its competing phases and elements may have used one too. Put on one zero, their energies agreed within 0.13 meV per atom in nine of ten, but about one magnetic run in fifty ended in another state."}, "notes": ["The moments are spins alone, and a site's is that within a sphere whose radius is about 0.4 of its atom's shortest bond.", "In our tests on oxides, the gap in r²SCAN with a U missed measured ones by 0.5 eV on average, and was about as often too wide as too narrow."], "caution": "Some of these results are doubtful; see the notes after them.", "structure": {"cell": {"a": 5.242, "b": 5.521, "c": 9.165, "beta": 124.85}, "sites": [["Y", "4e", 0.2319, 0.0665, 0.7488], ["Mg", "2a", 0, 0, 0], ["Mn", "2d", 0.5, 0, 0.5], ["O", "4e", 0.1545, 0.1888, 0.4489], ["O", "4e", 0.2595, 0.7093, 0.444], ["O", "4e", 0.3629, 0.0355, 0.2594]], "relaxed_in": "r²SCAN+U (U = 1.7 eV on Mn)", "starting_structure": "a calculated one from the Alexandria database"}, "values": {"magnetic_order": "ferromagnetic", "kind_of_order_is_decided_in_this_method": false, "net_moment_μB_per_formula_unit": 3.0, "magnetisation_T": 0.32, "site_moments_μB": {"Mn": 2.6}, "list_of_orders": [{"order": "spins opposed in none of the Mn–Mn pairs at 5.24 Å, half at 5.35 Å and all at 5.52 Å", "energy_meV_per_magnetic_atom": -0.3}, {"order": "parallel spins", "energy_meV_per_magnetic_atom": 0}, {"order": "spins opposed in none of the Mn–Mn pairs at 5.24 Å, half at 5.35 Å and none at 5.52 Å", "energy_meV_per_magnetic_atom": 0.1}, {"order": "spins opposed in all of the Mn–Mn pairs at 5.24 Å, half at 5.35 Å and all at 5.52 Å", "energy_meV_per_magnetic_atom": 0.2}]}, "ground_state": {"method": "r²SCAN+U", "program": "dft", "energy_above_hull_meV_per_atom": 0}, "notes_on_the_results": {"notes": ["By their coarse meshes of k-points, the list's energies can be several meV off.", "The lowest orders that were compared lie within 1 meV per magnetic atom of each other, so in this method the crystal would order only below about 10 K, if at all, unless other pairs of spins couple more strongly.", "The magnetic order is undecided, since the lowest states are too close to rank with confidence. One of them has opposed spins and no net moment, and the values are for another.", "No state is clearly lower than this one, of those found from nine collinear starts. The list's distances and energies, per Mn, are from rougher runs with fewer k-points, on the structure relaxed from parallel spins. With the full k-points, and relaxed only where that promised a gain, the best other state lies 0.3 meV per Mn lower. That is so slight that parallel spins are shown by convention. The gap depends on the order: in r²SCAN+U and on the same k-points, another state, with opposed spins and no net moment, has a gap that is 0.16 eV wider. The list leaves out further states, from +0.2 up."]}}